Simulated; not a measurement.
{"formula": "Ba2SiTe2Se2", "space_group": "P2_1/m", "property": "dielectric response", "method": {"name": "r²SCAN perturbation theory for the field, and r²SCAN+rVV10 finite displacements for the vibrations, at 0 K", "program": "dft", "known_error": "In our tests against measurements, in r²SCAN, electronic permittivities of main-group and closed-shell compounds were typically 4% too high (65 crystals), and static ones under 20 were 4% off (85, mostly measured at room temperature)."}, "notes": ["The indices and the reflectance, at normal incidence, hold well below the gap and above the vibrations, and the polarisability is by Clausius and Mossotti's relation. A single permittivity is a mean over directions, and the single index and the reflectance follow from the mean electronic permittivity. The principal indices are listed lowest first, and the birefringence is their spread.", "Tensors have x along a and y in the plane of a and b, and a Born tensor is that of the atom at its site's listed position, with a row for each direction of the field. An element's sites are numbered in the structure's order.", "The listed frequencies are harmonic, at Γ and transverse, with each degenerate set given once. Stability away from Γ wasn't calculated.", "The values leave out spin–orbit coupling.", "The remaining notes are on the crystal's structure and ground state.", "The gap in r²SCAN+rVV10 is typically 20 to 30% too narrow, by our tests.", "With spin–orbit coupling a gap in r²SCAN+rVV10 is usually too narrow, so it needn't be nearer the real one than the gap without."], "structure": {"cell": {"a": 7.318, "b": 7.169, "c": 9.363, "beta": 108.69}, "sites": [["Ba", "2e", 0.2111, 0.25, 0.0485], ["Ba", "2e", 0.2442, 0.25, 0.5628], ["Si", "2e", 0.7959, 0.25, 0.2057], ["Te", "2e", 0.6019, 0.25, 0.3835], ["Te", "2e", 0.6282, 0.25, 0.9261], ["Se", "4f", 0.0037, 0.4998, 0.7393]], "relaxed_in": "r²SCAN+rVV10", "starting_structure": "a calculated one from the Open Quantum Materials Database"}, "values": {"static_permittivity": 11.4, "electronic_permittivity": 5.81, "ionic_permittivity": 5.58, "refractive_index": 2.41, "principal_refractive_indices": [2.38, 2.389, 2.463], "birefringence": 0.083, "reflectance_below_the_gap": 0.171, "electronic_polarisability_Å3_per_formula_unit": 34.2, "static_permittivity_tensor": [[10.9, 0, 0.3], [0, 12.4, 0], [0.3, 0, 10.9]], "electronic_permittivity_tensor": [[5.73, 0, -0.15], [0, 5.71, 0], [-0.15, 0, 6.0]], "born_charges_e": [{"site": "Ba1", "mean": 2.52, "tensor": [[2.83, 0, -0.26], [0, 2.6, 0], [-0.04, 0, 2.14]]}, {"site": "Ba2", "mean": 2.9, "tensor": [[2.56, 0, 0.18], [0, 2.78, 0], [-0.07, 0, 3.35]]}, {"site": "Si", "mean": 2.31, "tensor": [[2.26, 0, -0.3], [0, 1.98, 0], [-0.28, 0, 2.7]]}, {"site": "Te1", "mean": -2.04, "tensor": [[-2.46, 0, 0.65], [0, -1.59, 0], [0.8, 0, -2.06]]}, {"site": "Te2", "mean": -1.9, "tensor": [[-1.65, 0, -0.27], [0, -1.5, 0], [-0.46, 0, -2.54]]}, {"site": "Se", "mean": -1.9, "tensor": [[-1.77, -0.1, 0], [-0.1, -2.13, -0.09], [0.02, -0.03, -1.79]]}], "infrared_active_frequencies_cm-1": [47, 56, 60, 66, 70, 87, 95, 99, 100, 107, 112, 117, 140, 152, 195, 370, 401, 411], "permittivity_that_each_adds": [0.27, 1.09, 0.31, 0.14, 0.01, 1.2, 0.78, 0.15, 0.47, 0.2, 0.03, 0.26, 0.2, 0.05, 0.04, 0.2, 0.09, 0.09], "other_optical_frequencies_cm-1": [37, 50, 59, 61, 63, 64, 74, 81, 82, 86, 89, 92, 102, 114, 124, 145, 148, 195, 363, 399, 411], "highest_polar_longitudinal_frequency_cm-1": 421}, "ground_state": {"method": "r²SCAN+rVV10", "program": "dft", "energy_above_hull_meV_per_atom": 0, "magnetic_order": "none"}, "notes_on_the_results": {"notes": ["Of the 5.58 that the ions add to the mean permittivity, 1.20 comes from the vibration at 87 cm⁻¹ (kinetic energy 64% Ba and 31% Te), 1.09 from that at 56 cm⁻¹ (52% Te, 29% Ba and 19% Se) and 0.78 from that at 95 cm⁻¹ (47% Te and 47% Ba). The lowest vibration that adds 0.1 or more is at 47 cm⁻¹ (62% Te and 33% Ba), and adds 0.27. The polar vibrations' mean frequency, weighted by what each adds and taken over inverse squares, is 76 cm⁻¹.", "The lowest optical vibration's kinetic energy is 44% Ba, 37% Te and 17% Se, and the highest one's 81% Si and 19% Se.", "The structure's symmetry forbids piezoelectricity."]}, "run_times": {"this_property": ["r²SCAN+rVV10 finite-difference Γ-point phonons with their ground state (14 atoms, 36 k-points): 2.1 min on 16 vCPUs (AMD EPYC).", "r²SCAN DFPT permittivity and Born charges with their ground state (14 atoms, 36 k-points, further k-points of its own for the field's response): 52 s on 16 vCPUs (AMD EPYC).", "Together these used 47 vCPU-minutes."]}}